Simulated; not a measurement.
{"formula": "HfFeGe2", "space_group": "P4/nmm", "property": "relaxed structure and formation energy", "method": {"name": "r²SCAN", "program": "dft", "known_error": "On magnetic metals in our tests, it missed measured formation enthalpies by 0.08 eV per atom and volumes by 2% on average. Its competing phases and elements may have used any of our builds. Put on one zero, their energies agreed within 0.13 meV per atom in nine of ten, but about one magnetic run in fifty ended in another state."}, "notes": ["A learned potential took the relaxation's first steps, and DFT finished it. No distortion of lower symmetry was looked for, except any that an order of spins or orbitals brings, so the crystal may be unstable against one.", "The values with spin–orbit coupling rest on a further run, with no atom moved and the spins started along c. All the others leave it out.", "The hull is built from a list of measured and predicted phases of these elements, in the same method. Most of those were relaxed by a learned potential and then loosely by DFT, which in a few left the potential's cell as it was.", "In our tests the cohesive energies of 22 transition metals missed by 0.4 eV per atom on average, and a compound carries its elements' errors in proportion.", "The states at the Fermi level are averaged over about 0.1 eV.", "A label such as Ge1 counts that element's sites, in the structure's order.", "The formation energy is relative to hcp Hf, ferromagnetic bcc Fe and diamond Ge.", "r²SCAN puts the magnetic metals Cr, Fe and Co too low in energy beside many of their compounds, so one that has been made can seem unstable, most of all where that element is among its competing phases. In our tests, the formation energies of CoSb, Co₂P, Zr₂Co, HfCo₂, FeGe, FeSi and Cr₃Si lay about 0.1 to 0.2 eV per atom above measured ones, but those of Pt's alloys with Cr or Fe (CrPt₃, FePt, FePt₃ and Fe₃Pt) lay about as far below.", "r²SCAN can give a metal moments that are too large, or that the real one lacks, and can choose the wrong order."], "values": {"formation_energy_eV_per_atom": -0.414, "energy_above_hull_meV_per_atom": 4, "cohesive_energy_eV_per_atom": 5.11, "band_gap_eV": 0.0, "states_at_fermi_level_per_eV_per_atom": 0.38, "unenhanced_sommerfeld_coefficient_mJ_per_K2_per_mol_of_atoms": 0.9, "density_g_per_cm3": 9.69, "volume_Å3_per_atom": 16.27, "magnetic_order": "antiferromagnetic", "kind_of_order_is_decided_in_this_method": true, "net_moment_μB_per_formula_unit": 0.0, "formation_energy_with_spin_orbit_eV_per_atom": -0.413, "band_gap_with_spin_orbit_eV": 0.0, "states_at_fermi_level_with_spin_orbit_per_eV_per_atom": 0.39, "dimensions_of_bonding": 3, "is_polar": false, "nearest_neighbours_Å": {"Fe–Ge": 2.5, "Ge–Ge": 2.63, "Hf–Ge": 2.77}, "neighbours": {"Hf": "8 Ge (4 at 2.77 and 4 at 2.86 Å) and 4 Fe at 3.15 Å [distorted cuboctahedron]", "Fe": "4 Ge at 2.50 Å, 4 Fe at 2.63 Å and 4 Hf at 3.15 Å [cuboctahedron]", "Ge1": "4 Ge at 2.63 Å and 4 Hf at 2.86 Å", "Ge2": "4 Fe at 2.50 Å and 4 Hf at 2.77 Å"}, "shortest_distances_of_other_pairs_Å": {"Hf–Hf": 3.71}, "lowest_mixture_of_other_formulas": [{"formula": "HfFeGe", "space_group": "Pnma", "share_of_atoms": 0.75, "formation_energy_eV_per_atom": -0.557, "structure_is_from": "our own calculations"}, {"formula": "Ge", "share_of_atoms": 0.25}], "energy_above_that_mixture_meV_per_atom": 4}, "structure": {"origin_choice": 2, "cell": {"a": 3.714, "c": 9.435}, "sites": [["Hf", "2c", 0.25, 0.25, 0.2697], ["Fe", "2a", 0.75, 0.25, 0], ["Ge", "2b", 0.75, 0.25, 0.5], ["Ge", "2c", 0.25, 0.25, 0.8225]], "relaxed_in": "r²SCAN", "before_relaxation": {"source": "a calculated one from the Alexandria database", "space_group": "P4/nmm", "origin_choice": 2, "cell": {"a": 3.877, "c": 8.562}, "sites": [["Hf", "2c", 0.25, 0.25, 0.2388], ["Fe", "2a", 0.75, 0.25, 0], ["Ge", "2b", 0.75, 0.25, 0.5], ["Ge", "2c", 0.25, 0.25, 0.8408]]}}, "notes_on_the_results": {"notes": ["Another structure of this formula, one from the Materials Project in space group Pbam, lies 13 meV per atom above the crystal."]}, "run_times": {"relaxation_and_ground_state": ["The learned potential PET-OMat, first guess at the structure, which DFT may not use (8 atoms): 11 s on 4 vCPUs (AMD EPYC).", "r²SCAN single point, 12 runs: from 6 s (8 atoms, 256 k-points, light settings) to 27 s (8 atoms, 256 k-points, spin-polarised, light settings) on 4 vCPUs, summing to 3.3 min.", "r²SCAN single point, 11 runs (spin-polarised): from 11 s (16 atoms, 128 k-points, light settings) to 26 s (32 atoms, 64 k-points, light settings) on 16 vCPUs, summing to 3.6 min.", "r²SCAN relaxation, 4 runs (spin-polarised): from 8 s (8 atoms, 294 k-points, 2 steps) to 26 s (16 atoms, 147 k-points, 6 steps) on 16 vCPUs, summing to 61 s.", "r²SCAN single point with band energies (16 atoms, 392 k-points, bands at 100 k-points, spin-polarised): 38 s on 16 vCPUs (AMD EPYC).", "r²SCAN single point with density of states (16 atoms, 98 k-points, 784-point k-mesh for the density of states, spin-polarised): 17 s on 16 vCPUs (AMD EPYC).", "r²SCAN+SOC single point with density of states (16 atoms, 98 k-points, 784-point k-mesh for the density of states): 82 s on 16 vCPUs (AMD EPYC).", "Together these used 2.1 vCPU-hours."]}}